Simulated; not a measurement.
{"formula": "C13H11FO4", "space_group": "P-1", "property": "electric field gradients and quadrupole couplings", "method": {"name": "r²SCAN+rVV10", "program": "dft", "known_error": "In our tests on 74 crystals, 83 quadrupole couplings of various elements lay typically 10% from the measured ones, and within 25% four times in five, though small ones can be far off."}, "notes": ["The gradients are for atoms at rest. Vzz is the tensor's principal value of largest size. A coupling is the size of eQVzz/h, for the isotope's tabulated quadrupole moment Q (Stone, IAEA, INDC(NDS)-0833, 2021). A site's number counts its element's sites in the structure's order.", "Our tests had no ²H. Where water or a CH₃, NH₃ or NH₄ group turns, a measured coupling is an average, and can be far smaller.", "The remaining notes are on the crystal's structure and ground state.", "In a crystal of molecules, the gap in r²SCAN+rVV10 was typically 35 to 45% narrower than by G₀W₀ in our tests."], "caution": "Some of these results are doubtful; see the notes after them.", "values": {"sites": {"C1": {"Vzz_1e21_V_per_m2": 1.09, "asymmetry": 0.47}, "C2": {"Vzz_1e21_V_per_m2": 2.88, "asymmetry": 0.02}, "C3": {"Vzz_1e21_V_per_m2": 1.69, "asymmetry": 0.64}, "C4": {"Vzz_1e21_V_per_m2": -4.36, "asymmetry": 0.82}, "C5": {"Vzz_1e21_V_per_m2": 3.19, "asymmetry": 0.27}, "C6": {"Vzz_1e21_V_per_m2": 3.7, "asymmetry": 0.2}, "C7": {"Vzz_1e21_V_per_m2": 4.61, "asymmetry": 0.2}, "C8": {"Vzz_1e21_V_per_m2": -3.25, "asymmetry": 0.86}, "C9": {"Vzz_1e21_V_per_m2": 2.37, "asymmetry": 0.28}, "C10": {"Vzz_1e21_V_per_m2": -5.03, "asymmetry": 0.8}, "C11": {"Vzz_1e21_V_per_m2": -1.19, "asymmetry": 0.65}, "C12": {"Vzz_1e21_V_per_m2": 1.15, "asymmetry": 0.21}, "C13": {"Vzz_1e21_V_per_m2": -3.35, "asymmetry": 0.88}, "H1": {"Vzz_1e21_V_per_m2": 2.77, "asymmetry": 0.05, "isotope": "2H", "quadrupole_coupling_size_MHz": 0.191, "highest_NQR_line_MHz": 0.145}, "H2": {"Vzz_1e21_V_per_m2": 2.76, "asymmetry": 0.04, "isotope": "2H", "quadrupole_coupling_size_MHz": 0.191, "highest_NQR_line_MHz": 0.145}, "H3": {"Vzz_1e21_V_per_m2": 2.73, "asymmetry": 0.03, "isotope": "2H", "quadrupole_coupling_size_MHz": 0.189, "highest_NQR_line_MHz": 0.143}, "H4": {"Vzz_1e21_V_per_m2": 2.91, "asymmetry": 0.06, "isotope": "2H", "quadrupole_coupling_size_MHz": 0.201, "highest_NQR_line_MHz": 0.153}, "H5": {"Vzz_1e21_V_per_m2": 2.79, "asymmetry": 0.04, "isotope": "2H", "quadrupole_coupling_size_MHz": 0.193, "highest_NQR_line_MHz": 0.146}, "H6": {"Vzz_1e21_V_per_m2": 2.66, "asymmetry": 0.06, "isotope": "2H", "quadrupole_coupling_size_MHz": 0.184, "highest_NQR_line_MHz": 0.141}, "H7": {"Vzz_1e21_V_per_m2": 2.73, "asymmetry": 0.04, "isotope": "2H", "quadrupole_coupling_size_MHz": 0.188, "highest_NQR_line_MHz": 0.143}, "H8": {"Vzz_1e21_V_per_m2": 2.88, "asymmetry": 0.05, "isotope": "2H", "quadrupole_coupling_size_MHz": 0.199, "highest_NQR_line_MHz": 0.152}, "H9": {"Vzz_1e21_V_per_m2": 2.79, "asymmetry": 0.04, "isotope": "2H", "quadrupole_coupling_size_MHz": 0.192, "highest_NQR_line_MHz": 0.146}, "H10": {"Vzz_1e21_V_per_m2": 2.81, "asymmetry": 0.06, "isotope": "2H", "quadrupole_coupling_size_MHz": 0.194, "highest_NQR_line_MHz": 0.149}, "H11": {"Vzz_1e21_V_per_m2": 2.78, "asymmetry": 0.04, "isotope": "2H", "quadrupole_coupling_size_MHz": 0.192, "highest_NQR_line_MHz": 0.146}, "O1": {"Vzz_1e21_V_per_m2": -14.7, "asymmetry": 0.07, "Vzz_axis": "at 90° to its shortest bond (to C)", "isotope": "17O", "quadrupole_coupling_size_MHz": 9.11, "highest_NQR_line_MHz": 2.73}, "O2": {"Vzz_1e21_V_per_m2": 15.5, "asymmetry": 0.46, "Vzz_axis": "at 32° to its shortest bond (to C)", "isotope": "17O", "quadrupole_coupling_size_MHz": 9.58, "highest_NQR_line_MHz": 2.77}, "O3": {"Vzz_1e21_V_per_m2": 15.3, "asymmetry": 0.52, "Vzz_axis": "at 32° to its shortest bond (to C)", "isotope": "17O", "quadrupole_coupling_size_MHz": 9.5, "highest_NQR_line_MHz": 2.72}, "O4": {"Vzz_1e21_V_per_m2": -14.3, "asymmetry": 0.07, "Vzz_axis": "at 90° to its shortest bond (to C)", "isotope": "17O", "quadrupole_coupling_size_MHz": 8.84, "highest_NQR_line_MHz": 2.65}, "F": {"Vzz_1e21_V_per_m2": 27.1, "asymmetry": 0.18}}}, "structure": {"cell": {"a": 5.743, "b": 7.492, "c": 13.391, "alpha": 104.03, "beta": 96.28, "gamma": 100.72}, "sites": [["C", "2i", 0.0121, 0.2463, 0.1297], ["C", "2i", 0.0306, 0.2527, 0.4331], ["C", "2i", 0.0725, 0.9369, 0.349], ["C", "2i", 0.1479, 0.0879, 0.7143], ["C", "2i", 0.156, 0.1104, 0.4248], ["C", "2i", 0.1899, 0.7786, 0.6305], ["C", "2i", 0.21, 0.7935, 0.3468], ["C", "2i", 0.211, 0.6658, 0.1561], ["C", "2i", 0.2815, 0.9512, 0.7044], ["C", "2i", 0.2568, 0.3448, 0.1173], ["C", "2i", 0.2546, 0.6632, 0.2661], ["C", "2i", 0.3677, 0.2272, 0.0362], ["C", "2i", 0.4038, 0.535, 0.2931], ["H", "2i", 0.0655, 0.6635, 0.8123], ["H", "2i", 0.029, 0.1199, 0.1539], ["H", "2i", 0.105, 0.7931, 0.9454], ["H", "2i", 0.1055, 0.3859, 0.4908], ["H", "2i", 0.2487, 0.188, 0.9616], ["H", "2i", 0.2929, 0.6698, 0.6233], ["H", "2i", 0.2942, 0.791, 0.4231], ["H", "2i", 0.3235, 0.1339, 0.477], ["H", "2i", 0.3894, 0.1, 0.0588], ["H", "2i", 0.4524, 0.9785, 0.7549], ["H", "2i", 0.4589, 0.6929, 0.9708], ["O", "2i", 0.1731, 0.8006, 0.1272], ["O", "2i", 0.2426, 0.5139, 0.0858], ["O", "2i", 0.4223, 0.391, 0.2142], ["O", "2i", 0.4861, 0.4427, 0.6207], ["F", "2i", 0.2395, 0.255, 0.7851]], "relaxed_in": "r²SCAN+rVV10", "starting_structure": "a measured one from the Crystallography Open Database"}, "ground_state": {"method": "r²SCAN+rVV10", "program": "dft", "energy_above_hull_meV_per_atom": 239, "magnetic_order": "none"}, "notes_on_the_results": {"notes": ["By Löwdin's projections, O1's p orbital along the axis of Vzz holds 1.81 electrons, and the two across it 1.47 each on average; O2's p orbital along the axis of Vzz holds 1.27 electrons, and the two across it 1.71 each on average; O3's p orbital along the axis of Vzz holds 1.27 electrons, and the two across it 1.71 each on average. These counts move charge from anions to cations, so they compare only between sites with like neighbours, and to about 0.03 electron. In our tests such counts followed large changes of a gradient, but not always those of about 10%.", "Where the asymmetry is near 1, Vzz's sign and axis say little.", "The remaining notes are on the crystal's structure and ground state.", "Its volume ends 8% smaller than in the measured structure from which it began. The calculation leaves out thermal and zero-point expansion."]}, "run_times": {"this_property": ["r²SCAN+rVV10 single point with electric field gradients (58 atoms, 96 k-points): 24 s on 16 vCPUs (AMD EPYC).", "r²SCAN+rVV10 single point (58 atoms, 96 k-points): 52 s on 16 vCPUs (Intel Xeon).", "Together these used 20 vCPU-minutes."]}}